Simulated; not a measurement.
{"title": "Ligand's substitution by a radical, on hydroxylated α-Al₂O₃(0001), with 15.3 bridging OH per nm²: first AlCl₃ monomer binds at O–H and loses Cl as HCl; and in this step the radical OH replaces the grafted group's Cl, which leaves as a radical", "sort": "ligand's substitution by a radical", "process": "Steps of this sort occur in a plasma's half-cycle of atomic layer deposition. These molecules and this surface are one of many combinations that were calculated for comparison, and need not be a working process.", "equation": "O–AlCl₂* + OH → O–AlCl(OH)* + Cl", "notation": "A star marks what is bound to the surface. The atoms before a grafted atom count the surface's hydrogens that its ligands have taken, and it may be bonded to more.", "surface": "hydroxylated α-Al₂O₃(0001), with 15.3 bridging OH per nm², carrying the product of O–H* + AlCl₃ → O–AlCl₂* + HCl. Its Al atom is bonded to one O and two OH of the face's own", "molecules": ["AlCl₃, aluminium trichloride", "OH, hydroxyl radical"], "series": [{"series": "on several surfaces: first AlCl₃ monomer binds at X–H and loses Cl as HCl; and in this step the radical OH replaces the grafted group's Cl, which leaves as a radical", "what_changes": "the surface", "here": "hydroxylated α-Al₂O₃(0001), with 15.3 bridging OH per nm²"}, {"series": "on hydroxylated α-Al₂O₃(0001), with 15.3 bridging OH per nm²: first AlL₃ binds at O–H and loses L as HL; and in this step the radical OH replaces the grafted group's L, which leaves as a radical", "what_changes": "the ligand L", "here": "Cl"}, {"series": "on hydroxylated α-Al₂O₃(0001), with 15.3 bridging OH per nm²: first AlCl₃ monomer binds at O–H and loses Cl as HCl; and in this step the radical R replaces the grafted group's Cl, which leaves as a radical", "what_changes": "the radical R", "here": "OH"}], "method": {"slab": "The slab was cut from the bulk crystal, with 4 Al–O₃–Al layers, of which the lowest is held. Each outer Al was replaced by three H. Its back is bare and relaxed. The cell has r²SCAN+rVV10's own lattice constants. For this record DFT relaxed all but the 35 held atoms of the slab's 156 (Al₅₀H₂₀O₈₄Cl₂), in a periodic cell of 12.58 by 12.58 Å at 120° (1.37 nm²) that is 22.5 Å high. Any DFT that went into making the slab beforehand, as for its lattice constants, was done in our DFT code, another plane-wave PAW code.", "dft": "Plane-wave PAW DFT in VASP 6.6.1, with a cutoff of 500 eV, the Γ point alone, Gaussian smearing of 0.01 eV and a dipole correction. Each gas is one molecule in a box, at the same cutoff. The PAW datasets are VASP's Al, Cl_h, H_GW and O_GW_new, whose projectors are applied in real space on slabs. Structures were converged on r²SCAN+rVV10's own forces, to 0.03 eV/Å unless a doubt says otherwise, by our optimiser, in which a learned potential only chooses the next point. Each energy is then a single point from a fresh start, with its total moment held at a whole number. Where a closed shell on a slab had orbitals that polarise easily, or a narrow gap, a start with opposed moments was tried too, and a triplet if that won, if the gap was narrow or, in r²SCAN+rVV10, if one atom had filled and empty levels close together. A molecule with a small gap was tried at other total moments. Other methods began from r²SCAN+rVV10's moments, and on a slab kept an open shell's total. The lowest state is given, and that search can miss a lower one. The values in HSE06-D3(BJ), rev-vdW-DF2 and RPBE are such single points on r²SCAN+rVV10's structures, and not those methods' own minima or saddles. RPBE has no dispersion term, so can put a state that dispersion binds, as it does a large adsorbed molecule, far too high. Short launches in RPBE start each run, seed its spins, and print the charges of r²SCAN+rVV10's orbitals, which they then hold still. Their energies and forces, of which VASP can warn, aren't used.", "search": "Paths were searched with the potential PET-MAD (PET-MAD-S 1.6, learned from r²SCAN without spin), with D3(BJ) added. From 2 choices of reacting atoms it relaxed 224 poses with the bonds half made, tried to climb from 32 of them to saddles, and drove the bonds from 20 other starts, and found 18 paths, repeats included. One of the lowest paths was then tried in DFT. A path, or another reaction altogether, may exist.", "zero_point_terms": "They are harmonic, from the vibrations of 10 atoms at and around the reacting bonds, with all the others held. Each is for r²SCAN+rVV10's own states, and needn't suit a method whose value is between others. DFT's are from central differences of 0.03 Å, which soften the turning of an X–H, so that a free H₂'s or HF's reads up to about 200i cm⁻¹. "}, "known_errors": ["This sort of step hasn't been checked against measurements. Where 17 of our saddles' energies from the gas were set against experiments, mostly for small molecules on silicon and metals, r²SCAN+rVV10 was off by 0.38 eV on average (70% of their mean size), and too low in 16. On the same structures the error was 0.30 eV (55%) in rev-vdW-DF2, 0.28 eV (51%) in RPBE. These checks, and any counts of repeated searches, are from calculations in our DFT code, another code. On our DFT code's structures for 81 cases, VASP's barriers and energies differed from that code's by a mean 0.016 eV in r²SCAN+rVV10 (1.4% of their mean size), by 0.009 eV or less in HSE06-D3(BJ) and RPBE (under 1%), and by 0.031 eV in rev-vdW-DF2 (3%). In the 38 quickest of 64 cases that were repeated whole, r²SCAN+rVV10's values differed by a median 0.013 eV (1%). But three of those searches ended with another path or site, and had values up to fourfold, or 1.5 eV, apart.", "In 97 random steps of this kind, searched with one potential, a second search with twice the tries found a path more than 0.1 eV lower, or one with no barrier, in 16, where barriers averaged 0.9 eV. Three slower ones hadn't ended, and neither search can find a mechanism that wasn't among its routes.", "In our DFT code, a finer k-mesh moved barriers and reaction energies by under 0.01 eV on average (under 1%), and by 0.17 eV at most.", "Energies are electronic ones, extrapolated to no smearing, with no zero-point, thermal or entropy terms and no spin–orbit coupling. They hold for this slab and coverage, and the slab's size wasn't varied for this case."], "doubts": ["Some of these results are doubtful; see the notes after them."], "reacting_bonds": {"where_the_product's_search_began": "at the grafted Al", "bonds_to_form": ["Al154–O157"], "bonds_to_break": ["Al154–Cl155"]}, "outcome": "No path for this step was found, so the barrier is unknown. One search ended thus: “The search hadn't ended after 127 DFT calculations.” The product is the lowest that a separate search with the potential found, relaxed by DFT.", "values": [{"quantity": "barrier", "definition": "No path was found.", "eV": null}, {"quantity": "adsorption energy, with the surface already a radical", "definition": "The energy of the adsorbed complex less that of the reactants apart. In that state the surface already has unpaired spins, so the gas isn't merely adsorbed. Only places near the reacting sites were searched.", "eV": {"r²SCAN+rVV10": -0.84, "HSE06-D3(BJ)": 0.07, "rev-vdW-DF2": -1.26, "RPBE": -0.93}, "agreement": "The slab's 3 methods with dispersion disagree on the sign, and span 1.33 eV, or 158% of r²SCAN+rVV10's value. RPBE, without dispersion, has the same sign as r²SCAN+rVV10.", "zero_point_term_to_add_eV": {"r²SCAN+rVV10": 0.11}}, {"quantity": "reaction energy", "definition": "The energy of the products apart less that of the reactants apart. It's negative where the step releases energy.", "eV": {"r²SCAN+rVV10": -0.46, "HSE06-D3(BJ)": -0.38, "rev-vdW-DF2": -0.58, "RPBE": -0.51}, "agreement": "The slab's 3 methods with dispersion agree on the sign, and span 0.20 eV, or 43% of r²SCAN+rVV10's value. RPBE, without dispersion, has the same sign as r²SCAN+rVV10.", "zero_point_term_to_add_eV": {"r²SCAN+rVV10": 0.13}}], "notes": ["HSE06-D3(BJ)'s values, and any that build on them, are less sure for the adsorbed complex, where r²SCAN+rVV10's gap is under 0.3 eV, since exact exchange on so few k-points can open a false gap.", "HSE06-D3(BJ)'s exact exchange is on VASP's coarser grid (PRECFOCK = Fast). "], "states": {"about": "All of these are r²SCAN+rVV10's, unless a key names another method. An atom's number is its place in the cell, and a bonded neighbour is any atom within about 1.3 times the sum of the covalent radii, which at a saddle can be a mere contact. Energies count from the surface before the step, with any arriving gas far away. Stiff vibrations are the harmonic ones above 1300 cm⁻¹, of the atoms around the reacting bonds alone. An atom's moment is that within its Voronoi cell. A slab's gap and edges are those of the whole thin slab at its k-points, surface states and underside included, so they aren't the material's own. Where a molecule has no bound empty level, its LUMO is a state of its box. The dipole is the whole cell's, and is positive where its positive end is on top. Bader's charges are from VASP's smooth valence density, in basins that critic2 found, and in tests lay up to 0.23 e from those of our DFT code (about 6% of Si's, and 10% of H's). ", "in_order": [{"state": "the surface before the step", "is": "a minimum", "lengths_Å": {"Al154–Cl155": 2.29}, "stiff_vibrations_per_cm": [3558, 3622], "bonded_neighbours_Å": {"Al154": "O128 1.73, O116 1.92, O124 1.97, Cl156 2.26, Cl155 2.29", "Cl155": "Al154 2.29"}, "bader_charges_e": {"Al154": 2.47, "Cl155": -0.81}, "gap_eV": {"r²SCAN+rVV10": 5.34, "HSE06-D3(BJ)": 5.99}, "band_edges_from_the_vacuum_eV": {"r²SCAN+rVV10": {"highest_filled": -6.88, "lowest_empty": -1.54}, "HSE06-D3(BJ)": {"highest_filled": -7.5, "lowest_empty": -1.51}}, "dipole_e_Å": -0.21}, {"state": "the arriving gas", "is": "a molecule of HO", "stiff_vibrations_per_cm": [3693], "bonded_neighbours_Å": {"O157": "H158 0.97"}, "bader_charges_e": {"O157": -0.61}, "moments_muB": {"molecule": 1.0, "O157": 0.95}, "homo_lumo_gap_eV": {"r²SCAN+rVV10": 2.33, "HSE06-D3(BJ)": 4.09}}, {"state": "the adsorbed complex", "is": "a minimum off the path, the lowest that was found with the gas whole, which may lie at another site", "energy_eV": -0.84, "lengths_Å": {"O157–Al154": 1.75, "H158–Al154": 2.39}, "stiff_vibrations_per_cm": [3653, 3682, 3873], "bonded_neighbours_Å": {"Al154": "O128 1.75, O157 1.75, Cl155 2.16, Cl156 2.18", "O157": "H158 0.96, Al154 1.75", "H158": "O157 0.96"}, "bader_charges_e": {"Al154": 2.44, "O157": -1.45, "H158": 0.65, "sum over the atoms from the gas": -0.8}, "moments_muB": {"cell": 1.0}, "gap_eV": {"r²SCAN+rVV10": 0.06, "HSE06-D3(BJ)": 0.22}, "dipole_e_Å": -0.1, "other_bonds_since_the_reactants": "O116–Al154 and O124–Al154 parted"}, {"state": "the surface after the step", "is": "a minimum", "lengths_Å": {"Al154–O157": 1.79}, "stiff_vibrations_per_cm": [3561, 3658, 3867], "bonded_neighbours_Å": {"Al154": "O128 1.73, O157 1.79, O116 1.95, O124 1.96, Cl156 2.31", "O157": "H158 0.96, Al154 1.79"}, "bader_charges_e": {"Al154": 2.48, "O157": -1.45}, "gap_eV": {"r²SCAN+rVV10": 5.35, "HSE06-D3(BJ)": 6.16}, "band_edges_from_the_vacuum_eV": {"r²SCAN+rVV10": {"highest_filled": -6.49, "lowest_empty": -1.13}, "HSE06-D3(BJ)": {"highest_filled": -7.28, "lowest_empty": -1.12}}, "dipole_e_Å": 0.13}, {"state": "the leaving gas", "is": "an atom of Cl", "bonded_neighbours_Å": {"Cl155": "none"}, "bader_charges_e": {"Cl155": 0.0}, "moments_muB": {"molecule": 1.0, "Cl155": 1.0}}]}, "structures": {"about": "Positions in Å of the reacting groups and the atoms that hold them, with the vacuum along +z. The slab is periodic in its plane, so two bonded atoms may be printed a cell apart. The minima and saddles are r²SCAN+rVV10's.", "the surface before the step": "O116 6.00 5.23 12.74; O124 4.23 7.29 12.66; O128 3.20 4.67 12.60; Al154 4.31 5.55 13.59; Cl155 5.11 4.12 15.19; Cl156 3.22 6.68 15.21", "the surface after the step": "O116 6.00 5.20 12.66; O124 4.21 7.28 12.70; O128 3.18 4.67 12.58; Al154 4.31 5.53 13.57; Cl156 3.11 6.56 15.25; O157 5.09 4.43 14.74; H158 4.74 4.44 15.64"}, "notes_on_the_results": {"doubts": ["In the adsorbed complex the surface's own atoms have moments of 1.0 μB in all, where they had almost none. So an electron has already passed, or a bond has opened, and any value that counts from that state isn't from the unreacted gas."]}, "run_times": ["search for the lowest product with the learned potential PET-MAD and D3(BJ), 2 runs (158 atoms): 562 to 682 s each on 16 vCPUs (AMD EPYC).", "first guesses at the step's saddles with the learned potential PET-MAD and D3(BJ) (158 atoms): 716 s on 16 vCPUs (AMD EPYC).", "relaxations with a learned potential, and not DFT (156 atoms): 36 s on one shared H100.", "checks of the proposed structures with the learned potential PET-MAD and D3(BJ) (158 atoms): 41 s on 8 vCPUs (AMD EPYC).", "r²SCAN+rVV10 relaxation in VASP, with the learned potential PET-MAD choosing the steps (154 atoms): 700 s on 16 vCPUs (AMD EPYC).", "r²SCAN+rVV10 single point in VASP, after a rough start in RPBE, 12 runs (154 to 158 atoms): 302 to 3,786 s each on 32 vCPUs (AMD EPYC, Intel Xeon).", "r²SCAN+rVV10 relaxation of a molecule in VASP, with the learned potential PET-MAD choosing the steps, 3 runs (1 to 4 atoms): 78 to 1,090 s each on 8 vCPUs (AMD EPYC).", "r²SCAN+rVV10 single point of a molecule in VASP, after a rough start in RPBE, 3 runs (1 to 4 atoms): 102 to 377 s each on 8 vCPUs (AMD EPYC).", "r²SCAN+rVV10 relaxation in VASP, with the learned potential PET-MAD choosing the steps, 11 runs (156 to 158 atoms): 400 to 4,477 s each on 32 vCPUs (AMD EPYC, Intel Xeon).", "relaxations with the learned potential PET-MAD and D3(BJ) (156 atoms): 119 s on 16 vCPUs (Intel Xeon).", "search for the step's paths with the learned potential PET-MAD and D3(BJ) (158 atoms): 5,720 s on 16 vCPUs (AMD EPYC).", "r²SCAN+rVV10 search for saddles and their ends in VASP, with the learned potential PET-MAD choosing the steps, 2 runs (158 atoms): 86,825 to 86,895 s each on 32 vCPUs (Intel Xeon).", "rev-vdW-DF2 single point of a molecule in VASP, after a rough start in RPBE, 2 runs (1 to 2 atoms): 167 to 171 s each on 8 vCPUs (AMD EPYC).", "RPBE single point of a molecule in VASP, after a rough start in RPBE, 2 runs (1 to 2 atoms): 65 to 95 s each on 8 vCPUs (AMD EPYC, Intel Xeon).", "HSE06-D3(BJ) single point of a molecule in VASP, after a rough start in RPBE, 2 runs (1 to 2 atoms): 84 to 87 s each on 8 vCPUs (AMD EPYC, Intel Xeon).", "rev-vdW-DF2 single point in VASP, after a rough start in RPBE, 3 runs (156 to 158 atoms): 180 to 1,249 s each on 16 vCPUs (AMD EPYC, Intel Xeon).", "RPBE single point in VASP, after a rough start in RPBE, 3 runs (156 to 158 atoms): 149 to 573 s each on 16 vCPUs (AMD EPYC, Intel Xeon).", "HSE06-D3(BJ) single point in VASP, after a rough start in RPBE, 3 runs (156 to 158 atoms): 620 to 6,278 s each on 32 vCPUs (AMD EPYC, Intel Xeon).", "r²SCAN+rVV10 force constants by finite differences in VASP, 3 runs (156 to 158 atoms): 4,060 to 13,967 s each on 32 vCPUs (AMD EPYC, Intel Xeon).", "r²SCAN+rVV10 force constants by finite differences in VASP, 2 runs (1 to 2 atoms): 604 to 963 s each on 8 vCPUs (Intel Xeon)."]}